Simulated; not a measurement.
{"formula": "MnInO3", "space_group": "P6_3cm", "property": "relaxed structure and formation energy", "method": {"name": "r²SCAN+U (U = 1.7 eV on Mn)", "program": "dft", "known_error": "On oxides and halides with a U in our tests, it missed measured formation enthalpies by 0.03 eV per atom and volumes by 1% on average. Its competing phases and elements may have used one too. Put on one zero, their energies agreed within 0.13 meV per atom in nine of ten, but about one magnetic run in fifty ended in another state."}, "notes": ["A learned potential took the relaxation's first steps, and DFT finished it. No distortion of lower symmetry was looked for, except any that an order of spins or orbitals brings, so the crystal may be unstable against one.", "The hull is built from a list of measured and predicted phases of these elements, in the same method. Most of those were relaxed by a learned potential and then loosely by DFT, which in a few left the potential's cell as it was.", "The energies of the metals with a U, and of O₂, F₂ and Cl₂, each have a shift that is fitted to measured formation enthalpies.", "A label such as In1 counts that element's sites, in the structure's order.", "The formation energy is relative to Mn's fitted energy, tetragonal In and O₂'s fitted energy.", "In our tests on oxides, the gap in r²SCAN with a U missed measured ones by 0.5 eV on average, and was about as often too wide as too narrow.", "r²SCAN+U can choose the wrong magnetic order, or give one to a crystal that really has none."], "caution": "Some of these results are doubtful; see the notes after them.", "structure": {"cell": {"a": 5.912, "c": 11.479}, "sites": [["Mn", "6c", 0.3347, 0, 0], ["In", "2a", 0, 0, 0.2281], ["In", "4b", "1/3", "2/3", 0.2633], ["O", "2a", 0, 0, 0.0259], ["O", "4b", "1/3", "2/3", 0.4832], ["O", "6c", 0.3098, 0, 0.8348], ["O", "6c", 0.3589, 0, 0.1646]], "relaxed_in": "r²SCAN+U (U = 1.7 eV on Mn)", "before_relaxation": {"source": "a calculated one from the Materials Project", "space_group": "P6_3cm", "cell": {"a": 5.914, "c": 11.539}, "sites": [["Mn", "6c", 0.3344, 0, 0], ["In", "2a", 0, 0, 0.2302], ["In", "4b", "1/3", "2/3", 0.2609], ["O", "2a", 0, 0, 0.0215], ["O", "4b", "1/3", "2/3", 0.4877], ["O", "6c", 0.3138, 0, 0.8351], ["O", "6c", 0.3546, 0, 0.1647]]}}, "values": {"formation_energy_eV_per_atom": -1.979, "energy_above_hull_meV_per_atom": 0, "band_gap_eV": 1.18, "gap_is_direct": true, "least_direct_gap_eV": 1.18, "density_g_per_cm3": 6.25, "volume_Å3_per_atom": 11.58, "magnetic_order": "ferrimagnetic", "kind_of_order_is_decided_in_this_method": false, "net_moment_μB_per_formula_unit": 1.33, "dimensions_of_bonding": 3, "is_polar": true, "nearest_neighbours_Å": {"Mn–O": 1.89, "In–O": 2.2}, "neighbours": {"Mn": "5 O at 1.89 to 2.00 Å [MnO₅ trigonal bipyramid]", "In1": "7 O (3 at 2.20, 3 at 2.24 and 1 at 2.32 Å)", "In2": "7 O (3 at 2.20, 3 at 2.21 and 1 at 2.52 Å)", "O1": "3 Mn at 2.00 Å and 1 In at 2.32 Å", "O2": "3 Mn at 1.98 Å and 1 In at 2.52 Å", "O3 and O4": "1 Mn at 1.89 to 1.90 Å and 3 In at 2.20 to 2.24 Å"}, "shortest_distances_of_other_pairs_Å": {"Mn–In": 3.28, "Mn–Mn": 3.41, "In–In": 3.41}, "lowest_mixture_of_other_formulas": [{"formula": "In2O3", "space_group": "Ia-3", "share_of_atoms": 0.5, "formation_energy_eV_per_atom": -1.94, "structure_is_from": "the Materials Project"}, {"formula": "Mn2O3", "space_group": "Pbca", "share_of_atoms": 0.5, "formation_energy_eV_per_atom": -2.018, "structure_is_from": "the Materials Project"}], "energy_above_that_mixture_meV_per_atom": 0}, "measured": ["The measured magnetic order is antiferromagnetic, with a magnetic cell doubled along c, at 1.5 K, by neutron diffraction, on a powder (Fabrèges et al., arXiv:1105.3640, 2011).", "The measured ordered moment of its Mn atoms is 3.25 μB, at 1.5 K, by neutron diffraction, on a powder (Fabrèges et al., arXiv:1105.3640, 2011).", "The measured Néel temperature is about 118 K, by heat capacity, on single crystals (Yu et al., arXiv:1406.4405, 2014).", "The measured direction of the moments is in the basal plane, at 1.5 K, by neutron diffraction, on a powder (Fabrèges et al., arXiv:1105.3640, 2011).", "The measured highest Raman-active phonon that isn't an LO mode is 680 cm⁻¹, at 10 K, by Raman spectroscopy, on a single crystal (Meier et al., arXiv:1912.04942, 2019).", "A real order can be non-collinear, or repeat over a longer distance than any of the few arrangements that are calculated.", "An ordered moment that is measured by neutrons includes the orbital part, and in an antiferromagnet is lowered by zero-point fluctuations of the spins, while a calculated one is the spin within a sphere."], "notes_on_the_results": {"notes": ["Through its 5 O, Mn shares edges with 3 In, and corners with 6 Mn (Mn–O–Mn 118 to 119°) and 3 In. Through its 7 O, each In shares edges with 3 Mn and 6 In, and corners with 3 Mn.", "Another structure of this formula, one from the Materials Project in space group P-3c1, lies 1 meV per atom above the crystal, which counts as a tie, and has nearly the same volume.", "The relaxed crystal is itself among the listed phases, one from the Materials Project, and the Materials Project or the COD lists a sample in its space group.", "The magnetic order is undecided, since the lowest states are too close to rank with confidence.", "Occupations of the d shells' natural orbitals, out of 1 for each spin, with U = 1.7 eV on Mn: Mn, majority 0.99 × 2, 0.98 × 2, 0.45 and minority 0.25, 0.12 × 2, 0.08, 0.07.", "The electrons with a U may settle in several states, and this is the lowest that a search found in this cell.", "The band gap is direct, at Γ. Both edges of the gap belong to the majority spin."]}, "run_times": {"relaxation_and_ground_state": ["The learned potential PET-OMat, first guess at the structure, which DFT may not use (30 atoms): 9 s on 4 vCPUs (Intel Xeon).", "r²SCAN+U single point, 15 runs (spin-polarised): from 15 s (30 atoms, 108 k-points, light settings) to 2.0 min (30 atoms, 192 k-points) on 16 vCPUs, summing to 11 min.", "r²SCAN+U single point, 4 runs (spin-polarised): from 4 s (30 atoms, 32 k-points) to 7 s (60 atoms, 96 k-points) on one H100 GPU, summing to 20 s.", "r²SCAN+U single point, 5 runs (spin-polarised): from 22 s (30 atoms, 16 k-points, light settings) to 3.5 min (30 atoms, 405 k-points) on 4 vCPUs, summing to 8.9 min.", "r²SCAN+U search for the lowest filling of the orbitals (30 atoms, 18 k-points, spin-polarised, light settings): 61 s on 4 vCPUs (Intel Xeon 6975P-C).", "r²SCAN+U search for the lowest filling of the orbitals (30 atoms, 12 k-points, spin-polarised, light settings): 3 s on one H100 GPU.", "r²SCAN+U relaxation, 4 runs (30 atoms, spin-polarised, 5 steps): from 52 s to 2.9 min (both of those: 32 k-points) on 4 vCPUs, summing to 8.6 min.", "r²SCAN+U relaxation (60 atoms, 16 k-points, spin-polarised, 5 steps): 5 s on one H100 GPU.", "r²SCAN+U single point with band energies (30 atoms, 192 k-points, bands at 51 k-points, spin-polarised): 5.5 min on 4 vCPUs (Intel Xeon Platinum 8488C).", "r²SCAN+U single point with band energies (30 atoms, 192 k-points, bands at 15 k-points, spin-polarised): 51 s on 16 vCPUs (AMD EPYC).", "Together these used 4.9 vCPU-hours and 29 s of an H100."]}}